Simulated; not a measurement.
{"formula": "K2WO4", "space_group": "C2/m", "property": "relaxed structure and ground state", "method": {"name": "PBE", "program": "dft", "in_general": "The crystal is relaxed with density functional theory in a plane-wave PAW code, using PBE, a GGA functional, with spin. DFT starts from a learned potential's guess (PET-MAD or PET-OMat) where that lies near the starting structure, and from the starting structure too where the guess goes far. A few collinear magnetic orders are tried wherever a moment survives, and the relaxation keeps the starting symmetry unless such an order lowers it. All this is at 0 K, for perfectly ordered crystals, without zero-point energy, spin–orbit coupling, a Hubbard U or long-range dispersion forces."}, "structure": {"cell": {"a": 12.546, "b": 6.257, "c": 7.68, "beta": 116.17}, "sites": [["K", "4i", 0.0088, 0, 0.2332], ["K", "4i", 0.3444, 0, 0.2511], ["W", "4i", 0.3227, 0, 0.7709], ["O", "4i", 0.1659, 0, 0.6151], ["O", "4i", 0.4089, 0, 0.6361], ["O", "8j", 0.1434, 0.2656, 0.0795]], "relaxed_in": "PBE", "starting_structure": "a measured one from the Crystallography Open Database", "before_relaxation": {"space_group": "C2/m", "cell": {"a": 12.39, "b": 6.105, "c": 7.56, "beta": 115.96}, "sites": [["K", "4i", 0.01, 0, 0.235], ["K", "4i", 0.346, 0, 0.259], ["W", "4i", 0.3245, 0, 0.7725], ["O", "4i", 0.164, 0, 0.623], ["O", "4i", 0.416, 0, 0.649], ["O", "8j", 0.141, 0.261, 0.074]]}}, "values": {"volume_Å3_per_atom": 19.33, "density_g_per_cm3": 4.0, "formation_energy_eV_per_atom": -2.223, "band_gap_eV": 4.53, "least_direct_gap_eV": 4.7, "magnetic_order": "none"}, "measured": ["Measured at an unlisted temperature: a = 12.390 Å, b = 6.105 Å, c = 7.560 Å and β = 115.96° (Koster et al., Acta Crystallographica B 25, 1704, 1969; COD 2107025). The relaxed volume is 5.2% larger. In the measured cell, the relaxed fractional coordinates put every atom within 0.10 Å of its measured place."], "notes_on_the_results": {"notes": ["Relaxed K₂WO₄: space group C2/m, 14 atoms in the primitive cell, 19.33 Å³ per atom, 4.00 g/cm³", "Neighbours: K1 has 8 O at 2.72 to 3.31 Å. K2 has 8 O at 2.70 to 3.31 Å. W has 4 O (2 at 1.79 and 2 at 1.80 Å) [WO₄ tetrahedron]. O1 has 1 W at 1.80 Å and 4 K (1 at 2.72, 1 at 2.90 and 2 at 3.31 Å). O2 has 1 W at 1.80 Å and 4 K (1 at 2.70, 1 at 2.82 and 2 at 3.31 Å). O3 has 1 W at 1.79 Å and 4 K at 2.82 to 2.99 Å. The shortest K–K distance is 3.49 Å and K–W 3.58 Å.", "Formation energy: −2.223 eV per atom, from bcc K (space group Im-3m), bcc W (space group Im-3m) and O₂ molecules.", "Magnetism: no moments survive from a start with parallel spins.", "Band gap (PBE): 4.53 eV, indirect, from the zone-boundary point k = (1, 0, −0.5) to Γ. The least direct gap is 4.70 eV, at Γ. Here k is in the reciprocal axes of the conventional cell."]}, "run_times": {"this_calculation": ["PBE single point, 2 runs (14 atoms): 8 s (36 k-points, spin-polarised) and 12 s (144 k-points) on 4 vCPUs (AMD EPYC).", "PBE relaxation (14 atoms, 36 k-points, 6 steps): 10 s on 4 vCPUs (AMD EPYC).", "PBE single point with band energies, 2 runs (14 atoms, 36 k-points): 5 s (bands at 10 k-points) and 11 s (bands at 88 k-points) on 4 vCPUs (AMD EPYC).", "Together these used 3.1 vCPU-minutes."]}}